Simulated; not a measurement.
{"fragment": "AlCl3", "formula": "AlCl3", "face": "RhAl(110)", "about": "Part of a network of reactions for the thermal atomic layer deposition of RhAl on itself. The slab was cut from the crystal at rev-vdW-DF2's lattice (a = 2.990 Å), and is 6.4 Å thick, with its lowest 50% of atoms held and Al and Rh outermost. In rev-vdW-DF2 it had the lowest surface energy of 8 endings of 5 low-index faces that aren't polar, each in its smallest cell, at chemical potentials midway between those of the film's equilibria with its two neighbouring solids. In rev-vdW-DF2's tests of this slab with Cl, CO and an adatom, a finer k-mesh than the energies' moved an energy of adsorption by up to 0.04 eV (2.3%), a wider cell (where the site was the same) by 0.009 eV (0.5%), and more held layers by 0.06 eV (3.7%), where the percentages are of those energies' mean size.", "method": "Plane-wave PAW DFT. rev-vdW-DF2 made the structures and vibrations, from starts that learned potentials proposed, and r²SCAN+rVV10, optB88-vdW and RPBE are single points on those structures. optB88-vdW is close kin to rev-vdW-DF2, so their agreement shows little, and RPBE has no dispersion, so it binds large fragments too weakly. A star marks what is adsorbed. Each fragment is alone in its cell on a clean face, where a film that grows is crowded and rough. Energies are electronic, with no zero-point energy unless they say so. The slab is Al32Rh32, with its lowest 32 atoms held, in a cell of 1.01 nm² by 22.5 Å, with a dipole correction. Its k-mesh is 2×2 shifted for structures and 3×3 for energies, which are extrapolated from a Gaussian smearing of 0.2 eV. Each energy had a search for lower electronic states. rev-vdW-DF2's also tested for a magnet, and the other methods have spin only where it found one. Free molecules and solids were relaxed in rev-vdW-DF2 too, in cells and meshes of their own, and each method has one cutoff for them and the slab. Atoms count as bonded within 1.22 times the sum of their covalent radii plus 0.1 Å, and hollows of different stacking aren't told apart. Wavenumbers are with the slab held still, so by the reduced mass the stretch of a bond to one of its atoms is too low, by up to about half where that atom is much the lighter.", "search": "The learned potential PET-MAD relaxed 112 starts, which were made by bringing the free molecule down onto the face, and as that could put its centre on the slab, 48 more that were docked. It then tried 64 changes to the lowest. Another learned potential relaxed 144 more starts. DFT relaxed 5 of the proposed structures.", "known_errors": ["Against 9 binding energies of H, O and small molecules on Ru, Rh and Ir, derived from measurements, the mean absolute error was 0.33 eV (29% of the mean size) in rev-vdW-DF2, 0.49 (43%) in r²SCAN+rVV10, 0.33 (29%) in optB88-vdW and 0.29 (25%) in RPBE. In rev-vdW-DF2, all of them were too strong. RPBE's error is mostly that of NH₃ and two alkanes, which it binds too weakly or not at all. In rev-vdW-DF2, 7 differences between them of over 0.2 eV (0.61 on average) were 25% off, and 100% had the right sign. So rev-vdW-DF2 missed our pass mark (0.2 eV and 25%, with differences under 50% off and 85% right in sign). Trends between faces are barely tested. No measured case had a halogen, a precursor or a large ligand, or was on Mo or a compound.", "In all 26 whole reactions that were checked against tabulated enthalpies (of metal halides, carbonyls and RuO₄), all four methods put the way from the gaseous precursor to the film too far uphill, by a mean 1.6 to 1.9 eV a molecule (47% to 57% of the mean size). Their spread doesn't show this error, and how it's shared among the steps is unknown.", "A random 75 early fragments were searched again, about three times as hard and from another seed. In rev-vdW-DF2 that found a state over 0.1 eV lower (3% of a mean formation energy) in 6 of them, by at most 0.8 eV. The larger ones among them had had about 50 to 65 starts on PET-MAD, where later ones have 112."], "first_starts_that_became_something_else_on_PET-MAD": {"AlCl2* + Cl*": 68}, "adsorption_energy_eV": {"reaction": "AlCl3(g) → AlCl3*", "rev-vdW-DF2": -1.94, "r²SCAN+rVV10": -2.15, "optB88-vdW": -1.94, "RPBE": -0.94, "range": "1.21 eV, 69% of their mean size (0.21 eV without RPBE)", "signs": "agree"}, "formation_energy_eV": {"reaction": "Al(solid) + 3 HCl(g) → AlCl3* + 1.5 H2(g)", "rev-vdW-DF2": -4.94, "r²SCAN+rVV10": -5.27, "optB88-vdW": -5.23, "RPBE": -3.83, "range": "1.44 eV, 30% of their mean size (0.33 eV without RPBE)", "signs": "agree"}, "desorption": {"about": "Whole, by detailed balance with an ideal gas, assuming that every collision sticks with no barrier, on 15 sites a nm². It may react sooner. The adsorbate's atoms vibrate harmonically on a rigid slab, with imaginary modes and those under 50 cm⁻¹ raised to that, which understates the entropy of what is loosely bound.", "°C": [200, 300, 400], "rev-vdW-DF2_zero_point_change_on_adsorbing_eV": 0.01, "free_energy_of_adsorption_at_10_Pa_eV": {"rev-vdW-DF2": [-0.69, -0.44, -0.2], "r²SCAN+rVV10": [-0.9, -0.65, -0.41], "optB88-vdW": [-0.69, -0.45, -0.2], "RPBE": [0.3, 0.55, 0.8]}, "log10_rate_constant_per_s": {"rev-vdW-DF2": [-3.5, -0.1, 2.3], "r²SCAN+rVV10": [-5.7, -1.9, 0.7], "optB88-vdW": [-3.5, -0.1, 2.2], "RPBE": [7.1, 8.7, 9.7], "range": [12.8, 10.6, 9.0], "range_without_RPBE": [2.2, 1.8, 1.6]}}, "in_rev-vdW-DF2": {"bonded": "Al to 1 Al and 1 Rh; Cl to 1 Rh; Cl to 1 Al", "bonds_to_the_slab_Å": {"Al1–Rh(s)": [2.44], "Al1–Al(s)": [2.96], "Cl3–Rh(s)": [2.56], "Cl4–Al(s)": [2.46]}, "own_bonds_Å": {"Al1–Cl2": 2.12, "Al1–Cl3": 2.28, "Al1–Cl4": 2.31}, "bader_charge_e": -0.14, "bader_charges_e": {"Al1": 2.19, "Cl2": -0.8, "Cl3": -0.69, "Cl4": -0.82}, "work_function_eV": {"clean": 5.05, "with_it": 5.74}, "d_band_centre_of_the_bonded_atoms_when_clean_eV": -1.61, "largest_move_of_a_slab_atom_Å": 0.11, "wavenumbers_cm-1": "37 49 53 80 128 140 147 172 222 317 333 514", "poses_and_their_eV_above_it_on_the_structures_mesh": [["Al to 1 Al and 1 Rh; Cl to 1 Rh; Cl to 1 Al", 0.0], ["Al to 1 Al and 1 Rh; Cl to 1 Al; Cl to 1 Rh", 0.0], ["Al to 1 Rh; Cl to 1 Rh; Cl to 1 Al", 0.09], ["Al to 1 Rh; Cl to 1 Al; Cl to 1 Rh", 0.09]], "structure_Å": "Al1 0.00 0.00 2.18; Cl2 1.21 0.46 3.86; Cl3 -0.72 -2.15 2.42; Cl4 -2.10 0.91 2.51; Al(s) -2.04 0.51 0.09; Rh(s) 0.58 0.43 -0.15; Rh(s) -1.16 -1.97 -0.10"}, "run_times": ["a search for a fragment's poses with the learned potential PET-MAD (68 atoms): 468 s on 16 vCPUs (AMD EPYC).", "relaxations with a learned potential, and not DFT (68 atoms): 26 s on one shared H100.", "rev-vdW-DF2 relaxation of a slab, 6 runs (64 to 68 atoms): 21 to 142 s each on 16 vCPUs (AMD EPYC, Intel Xeon).", "rev-vdW-DF2 single point on a slab, with a search for lower electronic states, 4 runs (64 to 68 atoms): 12 to 256 s each on 16 vCPUs (AMD EPYC, Intel Xeon).", "r²SCAN+rVV10 single point on a slab, with a search for lower electronic states, 2 runs (64 to 68 atoms): 55 to 207 s each on 16 vCPUs (AMD EPYC, Intel Xeon).", "optB88-vdW single point on a slab, with a search for lower electronic states, 2 runs (64 to 68 atoms): 19 to 34 s each on 16 vCPUs (AMD EPYC).", "RPBE single point on a slab, with a search for lower electronic states, 2 runs (64 to 68 atoms): 16 s each on 16 vCPUs (AMD EPYC).", "rev-vdW-DF2 force constants of an adsorbate by finite differences in the DFT code (68 atoms): 877 s on 16 vCPUs (Intel Xeon)."]}